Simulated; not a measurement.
{"formula": "Sr2PbUS6", "space_group": "R3", "property": "band gap", "method": {"name": "HSE06, without phonons or spin–orbit coupling, but for the values that name the coupling", "program": "dft", "known_error": "In our three tests on gaps that end in an empty f level, HSE06 without spin–orbit coupling lay 0 to 1.1 eV above the measured optical gap."}, "notes": ["The change that spin–orbit coupling makes to the gap is from HSE06 made self-consistent with it.", "Coordinates of k are in the reciprocal axes of the conventional cell."], "structure": {"cell": {"a": 7.243, "c": 18.287}, "sites": [["Sr", "3a", 0, 0, 0], ["Sr", "3a", 0, 0, 0.4883], ["Pb", "3a", 0, 0, 0.2115], ["U", "3a", 0, 0, 0.702], ["S", "9b", 0.0128, 0.3998, 0.4435], ["S", "9b", 0.0694, 0.6946, 0.2826]], "relaxed_in": "r²SCAN+rVV10", "starting_structure": "a calculated one from the Alexandria database"}, "values": {"band_gap_eV": 1.51, "gap_type": "indirect", "valence_top_at": "Γ", "conduction_bottom_at": "zone-boundary point k = (0, 0.5, 1)", "least_direct_gap_eV": 1.71, "least_direct_gap_at": "Γ", "band_gap_with_spin_orbit_eV": 1.05, "least_direct_gap_with_spin_orbit_eV": 1.42}, "ground_state": {"method": "r²SCAN+rVV10", "program": "dft", "energy_above_hull_meV_per_atom": 85, "band_gap_eV": 0.66, "band_gap_with_spin_orbit_eV": 0.45, "magnetic_order": "none"}, "notes_on_the_results": {"notes": ["The coupling changes the ground state's gap by at most a third, and on average narrows its direct gaps by under a third of the least one, so the bands are taken not to be inverted by it."]}, "run_times": {"this_property": ["HSE06 single point (10 atoms, 4×4×4 k-mesh): 65 s on 16 vCPUs (Intel Xeon).", "HSE06 single point with band energies, 2 runs (10 atoms): 50 s (3×3×3 k-mesh, bands at 3 k-points) and 82 s (50 k-points, bands at 2 k-points) on 16 vCPUs (Intel Xeon).", "HSE06+SOC single point with band energies (10 atoms, 50 k-points, bands at 3 k-points): 9.5 min on 16 vCPUs (Intel Xeon).", "Together these used 3.4 vCPU-hours."]}}